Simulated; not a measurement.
{"material": "amorphous Ta₀.₆Al₀.₄O₂.₁ on SiGe", "family": "amorphous insulators on silicon, germanium and other cubic channels", "design": {"channel": "SiGe", "host": "Ta", "guest": "Al", "share": 0.4, "nitrogen": 0}, "what": "one cell of amorphous Ta₀.₆Al₀.₄O₂.₁", "formula": "Al14Ta20O71", "method": "Quenched from the melt with the learned potential PET-MAD, which also gave the vibrations, and relaxed with its cell in r²SCAN (our DFT code). The gap with vibrations is from one snapshot, so its difference from the gap at rest is noisy. A gap is at Γ. It passes over one filled level for every 20 anions, and up to as many empty ones that are spread over fewer than ten atoms. The optical permittivity is from r²SCAN in VASP.", "check_against_measurements": {"summary": "This method failed its check, against internal photoemission from one group on 12 channels and photoemission from seven groups on silicon. Between channels, a change in the insulator's conduction edge over the channel's valence edge was 0.68 eV off (root mean square), where 0.5 was allowed and predicting no change gives 0.70. A change of insulator was 0.69 eV off for electrons, against 0.64, and 0.87 for holes, against 0.92. Without silica, both were about twice as far off as predicting no change. Against internal photoemission, the conduction edges of insulators other than silica lay 0.5 eV too low on silicon, on average, and 0.5 eV too high on germanium. Barriers for holes were 0.7 eV too high on average, and Al₂O₃'s and HfO₂'s on silicon 0.9 to 2.3 eV too high. Nine of the alloy channels weren't compared, SiGe among them. The channel's gap, which the barrier for electrons subtracts, is unchecked, as are the density, the permittivity and the bonds.", "properties": {}}, "caveats": ["By our own rule, a cell is partly crystallised if its cations' strongest Bragg peak is over half a perfect crystal's. Glassy ones have 0.15 to 0.4 of it, and some lie between.", "The hybrid's gaps of these glasses can miss those of real films by about 2 eV either way. Silica's is 9.9 eV against a measured 8.9 (Afanas'ev and Stesmans, 2000)."], "quench_ps": 13.8, "partly_crystallised": false, "density_g_cm3": 5.798, "optical_permittivity_zz": 3.422, "gap_ev": {"r2scan": 4.271, "hse06": 5.372, "dielectric_dependent_pbe0": 6.547, "dielectric_dependent_pbe0_with_vibrations": 6.363}, "cations": {"Al": {"anions_around": 4.5, "median_bond_angstrom": 1.815}, "Ta": {"anions_around": 5.55, "median_bond_angstrom": 1.964}}, "largest_force_left_ev_angstrom": 0.02, "structure_from_learned_potential": {"lattice_angstrom": [[11.387, 0.0, 0.0], [0.0, 11.387, 0.0], [0.0, 0.0, 11.387]], "sites_fractional": [["O", 0.9355, 0.2723, 0.7239], ["O", 0.8835, 0.9476, 0.3757], ["O", 0.4539, 0.5945, 0.1317], ["O", 0.2002, 0.5174, 0.7724], ["O", 0.884, 0.732, 0.8909], ["O", 0.1449, 0.8428, 0.9096], ["Al", 0.4871, 0.7491, 0.4295], ["Ta", 0.7542, 0.4314, 0.1307], ["Ta", 0.3035, 0.8391, 0.8171], ["Al", 0.2076, 0.219, 0.0568], ["Al", 0.3965, 0.5793, 0.2759], ["Al", 0.758, 0.4442, 0.4488], ["Ta", 0.8189, 0.9571, 0.5297], ["O", 0.7684, 0.3685, 0.9751], ["O", 0.852, 0.0964, 0.2061], ["O", 0.7555, 0.5872, 0.0547], ["Ta", 0.0808, 0.4794, 0.4357], ["O", 0.5383, 0.0555, 0.0566], ["O", 0.8876, 0.3398, 0.1698], ["Ta", 0.964, 0.2105, 0.2361], ["O", 0.9214, 0.4218, 0.4552], ["O", 0.3554, 0.6952, 0.8926], ["O", 0.3116, 0.9884, 0.28], ["Al", 0.3496, 0.1284, 0.2965], ["O", 0.093, 0.3333, 0.545], ["O", 0.731, 0.8444, 0.0389], ["O", 0.5898, 0.357, 0.7416], ["O", 0.0139, 0.6001, 0.314], ["O", 0.6245, 0.3479, 0.1759], ["O", 0.4242, 0.9132, 0.9405], ["Ta", 0.7252, 0.6924, 0.9304], ["Ta", 0.5624, 0.8918, 0.062], ["O", 0.2004, 0.3742, 0.0952], ["Ta", 0.8941, 0.3661, 0.8665], ["O", 0.5995, 0.5409, 0.8966], ["O", 0.6555, 0.9493, 0.2254], ["O", 0.3661, 0.4569, 0.9346], ["O", 0.8111, 0.4664, 0.7694], ["Al", 0.661, 0.4985, 0.7573], ["O", 0.4143, 0.3429, 0.5505], ["O", 0.4166, 0.4101, 0.2859], ["O", 0.4617, 0.833, 0.1712], ["O", 0.5225, 0.1018, 0.6183], ["Ta", 0.8976, 0.1017, 0.8029], ["O", 0.5089, 0.5952, 0.3907], ["O", 0.3736, 0.581, 0.5908], ["O", 0.245, 0.4335, 0.4336], ["Al", 0.577, 0.0153, 0.3439], ["O", 0.7078, 0.6702, 0.7577], ["O", 0.6784, 0.0157, 0.4609], ["Al", 0.3263, 0.8454, 0.2477], ["O", 0.7882, 0.6011, 0.4792], ["O", 0.0866, 0.1655, 0.1407], ["Ta", 0.9304, 0.2652, 0.5493], ["O", 0.273, 0.1078, 0.9703], ["O", 0.5644, 0.7439, 0.9619], ["O", 0.0161, 0.453, 0.926], ["O", 0.8235, 0.7614, 0.2652], ["O", 0.3184, 0.2194, 0.175], ["O", 0.9936, 0.7011, 0.0822], ["Al", 0.2323, 0.6103, 0.6509], ["O", 0.2362, 0.7573, 0.6953], ["O", 0.1846, 0.5909, 0.0257], ["O", 0.6219, 0.5335, 0.6095], ["O", 0.9164, 0.2004, 0.9292], ["O", 0.4668, 0.1664, 0.8513], ["Ta", 0.489, 0.4834, 0.5235], ["Ta", 0.1932, 0.4577, 0.9235], ["Ta", 0.4556, 0.591, 0.9697], ["Ta", 0.9908, 0.8336, 0.968], ["O", 0.1788, 0.284, 0.8996], ["O", 0.2577, 0.2194, 0.6608], ["Al", 0.5417, 0.3147, 0.3018], ["Ta", 0.2503, 0.3595, 0.2605], ["O", 0.7791, 0.5054, 0.2855], ["Al", 0.8552, 0.6319, 0.3379], ["O", 0.91, 0.9563, 0.8745], ["Al", 0.2612, 0.2996, 0.527], ["O", 0.6976, 0.9397, 0.6696], ["O", 0.0671, 0.0916, 0.7715], ["O", 0.5073, 0.1561, 0.3198], ["Al", 0.7261, 0.6892, 0.5972], ["O", 0.2408, 0.5424, 0.2478], ["O", 0.5984, 0.7647, 0.5389], ["Ta", 0.5804, 0.1976, 0.7418], ["O", 0.9544, 0.9187, 0.1073], ["O", 0.3584, 0.7285, 0.3441], ["O", 0.0851, 0.3558, 0.2982], ["O", 0.2711, 0.2237, 0.3885], ["O", 0.285, 0.9997, 0.7713], ["O", 0.4495, 0.8651, 0.7052], ["Ta", 0.2147, 0.1465, 0.7962], ["O", 0.8391, 0.8022, 0.5711], ["O", 0.9562, 0.1846, 0.4035], ["O", 0.4876, 0.9123, 0.4292], ["Ta", 0.1211, 0.6471, 0.1684], ["Ta", 0.5515, 0.9326, 0.6012], ["Al", 0.42, 0.0669, 0.9592], ["O", 0.1969, 0.7852, 0.1862], ["O", 0.7754, 0.312, 0.5468], ["O", 0.6113, 0.3899, 0.4177], ["O", 0.1165, 0.5888, 0.5496], ["O", 0.8956, 0.0836, 0.6128], ["O", 0.7271, 0.1432, 0.7909], ["Ta", 0.8274, 0.9194, 0.217]]}, "structure_after_r2scan": {"lattice_angstrom": [[11.464, -0.299, 0.189], [-0.299, 11.447, 0.123], [0.189, 0.123, 11.215]], "sites_fractional": [["O", 0.9336, 0.2714, 0.7168], ["O", 0.8755, 0.9507, 0.3672], ["O", 0.4398, 0.5962, 0.1302], ["O", 0.2163, 0.514, 0.7586], ["O", 0.8843, 0.7344, 0.8946], ["O", 0.1461, 0.8482, 0.9126], ["Al", 0.4634, 0.7356, 0.4591], ["Ta", 0.7579, 0.4292, 0.1301], ["Ta", 0.3029, 0.8391, 0.8196], ["Al", 0.2143, 0.2176, 0.0544], ["Al", 0.3889, 0.5823, 0.2807], ["Al", 0.763, 0.4404, 0.4481], ["Ta", 0.817, 0.9588, 0.5267], ["O", 0.7698, 0.3694, 0.9737], ["O", 0.8459, 0.095, 0.1927], ["O", 0.7537, 0.5874, 0.0598], ["Ta", 0.0909, 0.4853, 0.4247], ["O", 0.5343, 0.0555, 0.0638], ["O", 0.8923, 0.3431, 0.1641], ["Ta", 0.9587, 0.2089, 0.2248], ["O", 0.9287, 0.4282, 0.462], ["O", 0.3544, 0.6961, 0.8921], ["O", 0.3094, 0.9821, 0.2948], ["Al", 0.345, 0.1243, 0.3058], ["O", 0.0928, 0.3358, 0.5395], ["O", 0.7297, 0.8466, 0.0471], ["O", 0.6019, 0.355, 0.7406], ["O", 0.0131, 0.6025, 0.3101], ["O", 0.6282, 0.342, 0.1833], ["O", 0.4238, 0.9132, 0.9438], ["Ta", 0.7246, 0.6937, 0.9333], ["Ta", 0.5599, 0.8943, 0.0654], ["O", 0.2174, 0.3714, 0.0907], ["Ta", 0.8948, 0.365, 0.8579], ["O", 0.6016, 0.5423, 0.903], ["O", 0.648, 0.9477, 0.2287], ["O", 0.3712, 0.4597, 0.9232], ["O", 0.8155, 0.4664, 0.762], ["Al", 0.6666, 0.499, 0.7632], ["O", 0.3988, 0.3682, 0.5727], ["O", 0.418, 0.4108, 0.2843], ["O", 0.4559, 0.83, 0.1747], ["O", 0.5278, 0.0993, 0.6201], ["Ta", 0.8956, 0.0995, 0.8028], ["O", 0.5089, 0.5998, 0.3833], ["O", 0.3869, 0.6217, 0.5713], ["O", 0.2521, 0.4347, 0.4306], ["Al", 0.5699, 0.0127, 0.3484], ["O", 0.7166, 0.6695, 0.7596], ["O", 0.6759, 0.0141, 0.4599], ["Al", 0.324, 0.8412, 0.2591], ["O", 0.7853, 0.5973, 0.4812], ["O", 0.0845, 0.1663, 0.1335], ["Ta", 0.93, 0.2658, 0.541], ["O", 0.2751, 0.1047, 0.9724], ["O", 0.566, 0.7481, 0.9601], ["O", 0.0238, 0.4455, 0.9117], ["O", 0.8193, 0.7583, 0.2647], ["O", 0.3149, 0.2117, 0.1796], ["O", 0.997, 0.7016, 0.0816], ["Al", 0.2418, 0.6194, 0.6412], ["O", 0.2325, 0.7588, 0.6982], ["O", 0.1813, 0.5819, 0.0193], ["O", 0.6126, 0.5435, 0.6215], ["O", 0.9107, 0.2016, 0.9272], ["O", 0.4738, 0.1653, 0.8552], ["Ta", 0.4935, 0.4927, 0.5231], ["Ta", 0.2005, 0.4534, 0.9137], ["Ta", 0.4542, 0.5966, 0.9675], ["Ta", 0.9912, 0.8367, 0.9704], ["O", 0.1868, 0.2801, 0.8971], ["O", 0.2533, 0.2133, 0.6559], ["Al", 0.5363, 0.3158, 0.3088], ["Ta", 0.2529, 0.3535, 0.2597], ["O", 0.7866, 0.4975, 0.2889], ["Al", 0.8564, 0.6317, 0.3369], ["O", 0.9047, 0.9564, 0.879], ["Al", 0.2546, 0.306, 0.5299], ["O", 0.6994, 0.9389, 0.67], ["O", 0.0654, 0.0909, 0.7763], ["O", 0.5022, 0.155, 0.3288], ["Al", 0.7224, 0.6909, 0.5949], ["O", 0.2309, 0.5407, 0.2528], ["O", 0.597, 0.7655, 0.5426], ["Ta", 0.5885, 0.1961, 0.741], ["O", 0.9562, 0.919, 0.1098], ["O", 0.3476, 0.722, 0.3544], ["O", 0.0885, 0.3535, 0.2955], ["O", 0.2724, 0.2245, 0.395], ["O", 0.2883, 0.9997, 0.7694], ["O", 0.4479, 0.8613, 0.7109], ["Ta", 0.2161, 0.1396, 0.7968], ["O", 0.8374, 0.8049, 0.5648], ["O", 0.9507, 0.184, 0.3953], ["O", 0.4791, 0.9059, 0.4408], ["Ta", 0.1229, 0.6455, 0.1616], ["Ta", 0.5538, 0.9311, 0.6025], ["Al", 0.4199, 0.0646, 0.9645], ["O", 0.206, 0.7818, 0.1787], ["O", 0.7732, 0.3027, 0.5329], ["O", 0.6043, 0.3949, 0.4269], ["O", 0.1302, 0.5923, 0.5386], ["O", 0.8984, 0.0834, 0.6104], ["O", 0.7281, 0.1393, 0.7913], ["Ta", 0.8181, 0.9153, 0.2114]]}, "run_times": ["r²SCAN and HSE06 on the channel's crystal in our DFT code (8 atoms): 40 s on 16 vCPUs (AMD EPYC).", "melt, quench and vibrations of the glass with PET-MAD, 6 runs (105 atoms): 1,544 to 1,998 s each on 4 vCPUs (AMD EPYC, Intel Xeon).", "r²SCAN relaxation of the glass in our DFT code, 6 runs (105 atoms): 143 to 488 s each on 16 vCPUs (AMD EPYC).", "levels of the glass in our DFT code, once with HSE06 and twice with dielectric-dependent PBE0, 6 runs (105 atoms): 181 to 343 s each on 16 vCPUs (AMD EPYC).", "melt and quench of the insulator on the channel with PET-MAD, 10 runs (228 atoms): 685 to 3,094 s each on 16 vCPUs (AMD EPYC, Intel Xeon).", "r²SCAN relaxation of the stack in our DFT code, 10 runs (228 atoms): 155 to 822 s each on 16 vCPUs (AMD EPYC, Intel Xeon)."]}